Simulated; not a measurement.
{"formula": "Cu2CoSnS4", "space_group": "I-42m", "property": "the electronic and static permittivities, Born charges and optical vibrations at Γ", "method": {"name": "the dielectric response, starting from the crystal as relaxed in PBE+D3", "program": "our DFT code", "in_general": "Perturbation theory gives the electronic permittivity and, except in most magnets, the Born charges. Where it can't take the ground state's functional, another stands in. Harmonic vibrations give the ions' part. Against measurements, r²SCAN's electronic permittivity was typically 5% off (HSE06's 2%), at worst 31% high or 66% low, and the top frequency 3%. Across 120 crystals, r²SCAN's static permittivity was typically 4% off below 20, and 21% above. Our DFT code gives the electrons' response and force constants. A repeat uses VASP. Our own scripts take slopes where runs give only forces or Berry phases, impose symmetry and sum rules, find the modes, and apply Gonze and Lee's formulas.", "caveats": ["The ground state's runs didn't search the filling of the open d or f shell, so a state of lower energy, perhaps with a gap, may have been missed."]}, "caution": "Some of these results are doubtful; see the notes after them.", "values": {"electronic_permittivity": null, "static_permittivity": null, "refractive_index": null, "birefringence": null, "lowest_optical_vibration_at_Γ_in_cm⁻¹": null, "highest_vibration_at_Γ_without_the_longitudinal_shift_in_cm⁻¹": null, "highest_vibration_at_Γ_with_the_longitudinal_shift_in_cm⁻¹": null}, "structure": {"cell": {"a": 5.345, "c": 10.562}, "sites": [["Cu", "4d", 0, 0.5, 0.25], ["Co", "2a", 0, 0, 0], ["Sn", "2b", 0, 0, 0.5], ["S", "8i", 0.2299, 0.2299, 0.1316]], "relaxed_in": "PBE+D3", "starting_structure": "a measured one from the Crystallography Open Database"}, "notes_on_the_results": {"notes": ["Permittivity: no result. The response to a field would need more k-points than we allow for this cell.", "This tool's values wouldn't have counted in any case. In PBE+D3 the gap is only 0.09 eV, under our limit of 0.1 eV, below which the response to a field may not be converged."], "on_the_method": {"caveats": ["D3's coefficients change steeply with this crystal's size, which may have given it a false cell, energy, modulus or magnetic order."]}}, "run_times": {"this_calculation": ["Our DFT code, PBE+D3 DFPT Γ-point phonons, permittivity and Born charges with their ground state (16 atoms, 144 k-points, 1,680-point k-mesh for the field's response in a reduced basis, spin-polarised): 2.6 h on 32 vCPUs (Intel Xeon).", "Our DFT code, PBE+D3 DFPT permittivity and Born charges with their ground state (16 atoms, 540 k-points, spin-polarised): 1.8 h on 32 vCPUs (Intel Xeon).", "Together these used 140 vCPU-hours."]}}